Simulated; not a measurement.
{"formula": "Fr3V3O8", "space_group": "P-3m1", "property": "band gap", "method": {"name": "HSE06, without phonons or spin–orbit coupling, but for the values that name the coupling", "program": "dft", "known_error": "In our tests on seven magnetic oxides of Ti or V, HSE06's gap was 0.9 to 2.2 eV wider than the measured one."}, "notes": ["Whether the gap is direct is judged in the zone of the magnetic cell, which is twice as large as the crystal's primitive cell and folds its bands.", "Excitations within a partly filled d shell can absorb light far below this gap.", "That is with the moments along c, and is only an estimate, since a magnet's band edges may be other states in the two methods.", "The remaining notes are on the crystal's structure and ground state.", "Nearly all the compounds of Fr from which the hull is built are copies of like elements' compounds, so a missing competing phase is likelier than usual.", "r²SCAN+U can choose the wrong magnetic order, or give one to a crystal that really has none."], "structure": {"cell": {"a": 5.832, "c": 8.56}, "sites": [["Fr", "1a", 0, 0, 0], ["Fr", "2d", "1/3", "2/3", 0.2444], ["V", "1b", 0, 0, 0.5], ["V", "2d", "1/3", "2/3", 0.6893], ["O", "2d", "1/3", "2/3", 0.885], ["O", "6i", 0.169, 0.831, 0.6299]], "relaxed_in": "r²SCAN+U (U = 1 eV on V)", "starting_structure": "a guess, made by putting other elements into another crystal's structure, with its cell estimated from like compounds, by learned potentials and a fit to DFT's volumes"}, "values": {"band_gap_eV": 2.59, "gap_type": "indirect", "least_direct_gap_eV": 2.65, "band_gap_with_spin_orbit_eV": 2.59, "sizes_of_the_largest_moments_within_atomic_spheres_μB": {"V": 1.54}}, "ground_state": {"method": "r²SCAN+U", "program": "dft", "energy_above_hull_meV_per_atom": 45, "band_gap_eV": 1.42, "band_gap_with_spin_orbit_eV": 1.42, "magnetic_order": "antiferromagnetic"}, "notes_on_the_results": {"notes": ["Spin–orbit coupling doesn't change the gap in r²SCAN+U on this structure, and so is taken not to change HSE06's."]}, "run_times": {"this_property": ["HSE06 single point with band energies (28 atoms, 9 k-points, bands at 3 k-points, spin-polarised): 59 s on 32 vCPUs (Intel Xeon)."]}}